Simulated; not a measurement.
{"formula": "LaCo2Ga2", "space_group": "I4/mmm", "property": "magnetocrystalline anisotropy and orbital moments", "method": {"name": "r²SCAN with spin–orbit coupling, in the projected form, by second variation, summed by tetrahedra", "program": "dft", "known_error": "On 20 ferromagnetic metals in our tests, given their measured structures and orders, it had the measured easy direction for 16 and the anisotropy constant within a factor of two for 10, but another order can reverse its sign. r²SCAN has no unique form for spins that can tilt. On 60 random magnets with small cells, in the DFT code but with smearing, older PAW data and coarser k-meshes, the spin–orbit part in its multicollinear form, which we trust less, differed from the projected form's by a median of 21%, and had the other sign for 6. In the projected form, second variation came within 10% of self-consistent runs for 56 of the 58 of those that had both."}, "notes": ["In the calculated order, spins are opposed in all of the Co–Co pairs at 3.00 Å and in none at 4.24 Å. The real crystal's pattern can be another.", "The anisotropy is for 0 K, and includes the dipolar energy. We haven't tested the orbital moments against measurements.", "The remaining notes are on the crystal's structure and ground state.", "r²SCAN puts the magnetic metals Cr, Fe and Co too low in energy beside many of their compounds, so one that has been made can seem unstable, most of all where that element is among its competing phases.", "r²SCAN can give a metal moments that are too large, or that the real one lacks, and can choose the wrong order."], "structure": {"cell": {"a": 4.243, "c": 9.888}, "sites": [["La", "2a", 0, 0, 0], ["Co", "4d", 0, 0.5, 0.25], ["Ga", "4e", 0, 0, 0.3607]], "relaxed_in": "r²SCAN", "starting_structure": "a calculated one from the Alexandria database"}, "values": {"anisotropy_constant_MJ_per_m3": 0.55, "anisotropy_energy_meV_per_magnetic_atom": 0.15, "easy_axis": "c", "direction_is_clear_of_the_k_point_error": true, "orbital_moments_μB": {"spins along c": {"Co": 0.068}, "spins along a": {"Co": 0.081}}}, "ground_state": {"method": "r²SCAN", "program": "dft", "energy_above_hull_meV_per_atom": 145, "magnetic_order": "antiferromagnetic"}, "notes_on_the_results": {"notes": ["Spin–orbit coupling is added to the collinear state by second variation. In r²SCAN the spin moments within atomic spheres are Co ±1.38 μB.", "The easy axis is c. Spins at right angles to it, along a, cost 0.153 meV per magnetic atom more, so K = 0.55 MJ/m³, to within about 0.03 from the k-points and how they are summed.", "In meV per magnetic atom, the energy along a less that along c is made of +0.141 from spin–orbit coupling in second variation with smearing, +0.007 from removing the smearing and +0.005 from the dipolar fields between the atoms (without a sample's shape). Half the change in each element's spin–orbit energy is La +0.116, Co +0.000, Ga +0.013. That splits what two elements cause together equally between them, and would add up to the first part if second order were exact.", "Orbital moments are means over a site's atoms, projected on orthogonalised (Löwdin) atomic orbitals, in second variation, and positive where parallel to the atom's spin.", "The dipolar part is summed over the spin density of the run without spin–orbit coupling. It leaves out each atom's field on itself, taking an atom to be all the points that lie nearest to it. With touching spheres as the atoms, it would be +0.001 meV per magnetic atom, in place of +0.005.", "In its projected form, r²SCAN sees the spin density only along the direction that is being tested, so a tilt of the spins away from that direction has no exchange field.", "The finest k-mesh has 11,664 points. The directions' energies are summed on it by tetrahedra, which have no smearing but converge more slowly with the k-mesh. The density, the spin and orbital moments and the elements' shares have a Gaussian smearing of 0.1 eV. The PAW data and the cutoff, of 561 eV, are the defaults of the DFT code."]}, "run_times": {"this_property": ["r²SCAN single point (5 atoms, 432 k-points, spin-polarised): 20 s on 4 vCPUs (Intel Xeon).", "NumPy and SciPy, dipolar sum over the spin density: 2 s on 4 vCPUs (Intel Xeon).", "r²SCAN single point with force-theorem magnetic anisotropy, continued from the converged state, 2 runs (5 atoms, 432 k-points, spin-polarised): 2.2 min (3,456-point k-mesh for the non-self-consistent bands) and 4.8 min (11,664-point k-mesh for the non-self-consistent bands) on 4 vCPUs (Intel Xeon).", "Together these used 30 vCPU-minutes."]}}